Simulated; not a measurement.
{"formula": "Hf2Co3CuAl2", "space_group": "P3m1", "property": "relaxed structure and formation energy", "method": {"name": "r²SCAN", "program": "dft", "known_error": "On magnetic metals in our tests, it missed measured formation enthalpies by 0.08 eV per atom and volumes by 2% on average. Its competing phases and elements may have used any of our builds. Put on one zero, their energies agreed within 0.13 meV per atom in nine of ten, but about one magnetic run in fifty ended in another state."}, "notes": ["A learned potential took the relaxation's first steps, and DFT finished it. No distortion of lower symmetry was looked for, except any that an order of spins or orbitals brings, so the crystal may be unstable against one.", "The values with spin–orbit coupling rest on a further run, with no atom moved and the spins started along c. All the others leave it out.", "The hull is built from a list of measured and predicted phases of these elements, in the same method. Most of those were relaxed by a learned potential and then loosely by DFT, which in a few left the potential's cell as it was.", "In our tests the cohesive energies of 22 transition metals missed by 0.4 eV per atom on average, and a compound carries its elements' errors in proportion.", "The states at the Fermi level are averaged over about 0.1 eV.", "A label such as Hf1 counts that element's sites, in the structure's order.", "Our list of phases has no other structure of this formula, so none was compared.", "r²SCAN puts the magnetic metals Cr, Fe and Co too low in energy beside many of their compounds, so one that has been made can seem unstable, most of all where that element is among its competing phases. In our tests, the formation energies of CoSb, Co₂P, Zr₂Co, HfCo₂, FeGe, FeSi and Cr₃Si lay about 0.1 to 0.2 eV per atom above measured ones, but those of Pt's alloys with Cr or Fe (CrPt₃, FePt, FePt₃ and Fe₃Pt) lay about as far below.", "r²SCAN can give a metal moments that are too large, or that the real one lacks, and can choose the wrong order."], "values": {"formation_energy_eV_per_atom": -0.379, "energy_above_hull_meV_per_atom": 130, "cohesive_energy_eV_per_atom": 5.13, "band_gap_eV": 0.0, "states_at_fermi_level_per_eV_per_atom": 0.53, "unenhanced_sommerfeld_coefficient_mJ_per_K2_per_mol_of_atoms": 1.25, "density_g_per_cm3": 9.27, "volume_Å3_per_atom": 14.58, "magnetic_order": "antiferromagnetic", "kind_of_order_is_decided_in_this_method": true, "net_moment_μB_per_formula_unit": 0.0, "formation_energy_with_spin_orbit_eV_per_atom": -0.382, "band_gap_with_spin_orbit_eV": 0.0, "states_at_fermi_level_with_spin_orbit_per_eV_per_atom": 0.53, "dimensions_of_bonding": 3, "is_polar": true, "nearest_neighbours_Å": {"Co–Co": 2.39, "Co–Al": 2.48, "Cu–Al": 2.5, "Hf–Co": 2.64}, "neighbours": {"Hf1": "5 Co (3 at 2.66, 1 at 2.69 and 1 at 2.80 Å), 3 Cu at 2.75 Å and 6 Al (3 at 3.02 and 3 at 3.19 Å)", "Hf2": "7 Co (4 at 2.64 and 3 at 2.70 Å), 1 Cu at 2.71 Å and 6 Al at 3.09 Å", "Co1": "4 Co (1 at 2.39 and 3 at 2.83 Å), 3 Al at 2.53 Å and 4 Hf (3 at 2.64 and 1 at 2.69 Å)", "Co2": "1 Co at 2.39 Å, 3 Al at 2.48 Å, 4 Hf (3 at 2.70 and 1 at 2.80 Å) and 3 Cu at 2.78 Å", "Co3": "3 Al at 2.48 Å, 1 Cu at 2.54 Å, 4 Hf (1 at 2.64 and 3 at 2.66 Å) and 3 Co at 2.83 Å", "Cu": "3 Al at 2.50 Å, 4 Co (1 at 2.54 and 3 at 2.78 Å) and 4 Hf (1 at 2.71 and 3 at 2.75 Å)", "Al1": "6 Co (3 at 2.48 and 3 at 2.53 Å) and 6 Hf (3 at 3.02 and 3 at 3.09 Å)", "Al2": "3 Co at 2.48 Å, 3 Cu at 2.50 Å and 6 Hf (3 at 3.09 and 3 at 3.19 Å)"}, "shortest_distances_of_other_pairs_Å": {"Al–Al": 3.92}, "lowest_mixture_of_other_formulas": [{"formula": "Co2HfAl", "space_group": "Fm-3m", "share_of_atoms": 0.722, "formation_energy_eV_per_atom": -0.554, "structure_is_from": "the Materials Project"}, {"formula": "Hf6Cu16Al7", "space_group": "Fm-3m", "share_of_atoms": 0.201, "formation_energy_eV_per_atom": -0.364, "structure_is_by_analogy": true}, {"formula": "Hf3CoCu2Al3", "space_group": "P-62m", "share_of_atoms": 0.062, "formation_energy_eV_per_atom": -0.483, "structure_is_by_analogy": true}, {"formula": "HfCo", "space_group": "Pm-3m", "share_of_atoms": 0.014, "formation_energy_eV_per_atom": -0.412, "structure_is_from": "the Materials Project"}], "energy_above_that_mixture_meV_per_atom": 130}, "structure": {"cell": {"a": 4.133, "c": 7.885}, "sites": [["Hf", "1a", 0, 0, 0], ["Hf", "1b", "1/3", "2/3", 0.4832], ["Co", "1a", 0, 0, 0.3411], ["Co", "1a", 0, 0, 0.6444], ["Co", "1b", "1/3", "2/3", 0.1488], ["Cu", "1b", "1/3", "2/3", 0.8265], ["Al", "1c", "2/3", "1/3", 0.2348], ["Al", "1c", "2/3", "1/3", 0.7317]], "relaxed_in": "r²SCAN", "before_relaxation": {"source": "a calculated one from the Open Quantum Materials Database", "space_group": "P3m1", "cell": {"a": 4.084, "c": 8.032}, "sites": [["Hf", "1a", 0, 0, 0], ["Hf", "1b", "1/3", "2/3", 0.4806], ["Co", "1a", 0, 0, 0.3325], ["Co", "1a", 0, 0, 0.6524], ["Co", "1b", "1/3", "2/3", 0.1461], ["Cu", "1b", "1/3", "2/3", 0.8255], ["Al", "1c", "2/3", "1/3", 0.2359], ["Al", "1c", "2/3", "1/3", 0.7237]]}}, "notes_on_the_results": {"notes": ["The formation energy is relative to hcp Hf, ferromagnetic fcc Co (lower in r²SCAN than its usual form), fcc Cu and fcc Al."]}, "run_times": {"relaxation_and_ground_state": ["The learned potential PET-OMat, first guess at the structure, which DFT may not use (8 atoms): 7 s on 4 vCPUs (Intel Xeon).", "r²SCAN single point (8 atoms, 108 k-points, spin-polarised): 4.2 min on 4 vCPUs (Intel Xeon).", "r²SCAN relaxation, 3 runs (spin-polarised): from 28 s (8 atoms, 405 k-points, 6 steps) to 2.0 min (16 atoms, 200 k-points, 5 steps) on 16 vCPUs (Intel Xeon), summing to 3.7 min.", "r²SCAN single point, 8 runs (8 atoms, light settings): from 17 s (375 k-points) to 60 s (576 k-points, spin-polarised) on 4 vCPUs (Intel Xeon), summing to 5.4 min.", "r²SCAN single point, 14 runs (spin-polarised): from 11 s (8 atoms, 972 k-points) to 1.8 min (16 atoms, 384 k-points) on 16 vCPUs, summing to 9.8 min.", "r²SCAN single point with band energies (16 atoms, 384 k-points, bands at 282 k-points, spin-polarised): 62 s on 16 vCPUs (AMD EPYC).", "r²SCAN single point with density of states (16 atoms, 80 k-points, 640-point k-mesh for the density of states, spin-polarised): 60 s on 16 vCPUs (Intel Xeon).", "r²SCAN+SOC single point with density of states (16 atoms, 80 k-points, 640-point k-mesh for the density of states): 69 s on 16 vCPUs (AMD EPYC).", "Together these used 5.1 vCPU-hours."]}}